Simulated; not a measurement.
{"film": "amorphous Nb₂O₅", "guest": "Zr", "charge": "+4", "method": "Plane-wave PAW DFT in our DFT code, at Γ, in fixed periodic cells with one added atom of the guest. Many starts were proposed by a learned potential, and r²SCAN found every structure here, with a cutoff of 330 eV, coarse grids and a held total spin. Energies are single points at those structures, with a free spin and the program's search for lower electronic states, in r²SCAN, r²SCAN+rVV10 and PBEsol at 570 eV, and in HSE06 and DD-PBE0 at 510 eV. (The cutoffs are smooth, and the program's warnings quote their upper ends, 10% higher.) Another method may prefer another site, spin or path than r²SCAN's. DD-PBE0 is PBE0 with 1/ε∞ of exact exchange, here 0.21. A full shell with a wide gap was tested for a magnetic state only in r²SCAN. There is no spin–orbit coupling, and no thermal or zero-point term. A cell's highest filled and lowest empty Kohn–Sham levels are given where they lie at the guest, shifted for its images, which can put them outside the gap.", "cells": "The film is modelled by 6 periodic cells, with no surface, which were chosen from 8 for a low energy and a wide gap. First the learned potential PET-MAD-S 1.6 quenched them from the melt at a median rate of about 60 K/ps, with springs to keep hot anions from pairing. r²SCAN, in an earlier build of our DFT code, then aged each by keeping whichever of over 100 local disturbances lowered it, and r²SCAN+rVV10 relaxed it to zero stress. This record uses 2 of them.", "check_against_measurements": "This film and charge haven't been checked. In the method's main check, which it missed, singly charged ions' barriers in SiO₂ and As₂Se₃ were about a quarter too low. Six looser comparisons were from 56% too low to 31% too high, and four disputed or doubtful measurements were missed by factors of 2 to 9.", "known_errors": "Cells' barriers scatter by a median 21% of their mean. A missed chain leaves a barrier too high, and a missed site too low. Searched twice as hard from another seed, 11 barriers under 2.8 eV moved by a mean of 7% (37% at worst). Higher ones are usually too high: 11 moved by a mean of 12% (39% at worst), mostly downwards. The RPA, at r²SCAN's structures, differed from 113 full shells' barriers by a mean of 4%, and VASP's r²SCAN from 14 barriers by 1%. In cells four times as large, 9 barriers at charge +1 moved by a mean of 1.4%, and 3 other saddles weren't found again. Real films have rarer and deeper traps, and other defects, than a few small cells do.", "film_alone": {"atoms_in_a_cell": {"Nb": 30, "O": 75}, "density_g_per_cm3": 4.68, "r²SCAN_permittivity_at_Γ_as_a_median_of_three_cells": {"static": 28.26, "optical": 4.8}, "gap_at_Γ_eV": {"r²SCAN": 3.12, "r²SCAN+rVV10": 3.12, "PBEsol": 2.72, "HSE06": 4.12, "DD-PBE0": 4.53}}, "definitions": "A cell's barrier is the highest top on the lowest chain of hops found that takes the guest from its lowest site to a site at least 10 Å away, and counts from the lowest site. The search, in r²SCAN, pulled the guest from the low sites in many directions, ran elastic bands between some of them, converged the saddles that mattered, and relaxed to both sides of each. The other methods were run only at the first site and r²SCAN's one or two highest tops, so they can miss their own highest. It's that atom's own barrier, with no field and no other defect. The charge is the whole cell's, and the barrier has no correction for its images. The film's strain energy is that of its atoms as they stand, with the guest taken away, over the untouched film. Its lasting change compares the last site with the first, each emptied and relaxed. Two of the film's atoms count as bonded up to 0.33 Å over their covalent radii's sum, unless both are Si, Ge, B or P and they share two or more N, O or C neighbours. A bond is listed as broken or made only if their distance also changes by over 0.5 Å, and a metal's contacts with metals, Si or Ge aren't listed.", "this_charge's_mean_energy_over_the_stablest_at_mid-gap_eV": {"r²SCAN": 0.0, "HSE06": 0.0}, "methods_spread_percent_of_r²SCAN's": 11, "methods_agree_on_the_cells'_order": true, "rates": {"about": "log₁₀ of the rate a second of such a move, from each method's mean barrier, with an assumed prefactor of 10¹³ a second, no field, and the film and the charge unchanged. An error of 0.2 eV is 1.5 powers of ten at 400 °C.", "100 °C": {"r²SCAN": -27.2, "r²SCAN+rVV10": -27.1, "PBEsol": -22.9, "HSE06": -25.5, "DD-PBE0": -25.6, "r²SCAN's_slowest_and_fastest_cells": [-30.3, -24.2]}, "400 °C": {"r²SCAN": -9.3, "r²SCAN+rVV10": -9.2, "PBEsol": -6.9, "HSE06": -8.3, "DD-PBE0": -8.4, "r²SCAN's_slowest_and_fastest_cells": [-11.0, -7.6]}}, "by_cell": {"cell 1": {"search": "10 paths that a learned potential proposed, 336 pulls and 13 bands met 207 sites and 45 converged saddles, in 16,246 force calls, of which the last 4,209 gained little or nothing. It had gone on from a lower site that was found after it first ended.", "r²SCAN": {"lowest_site": {"film's_bonds_changed": {"broken": {"Nb–O": 12}, "made": {"Nb–O": 7}}, "neighbours_Å": "O 2.05, O 2.09, O 2.13, O 2.21, O 2.22, O 2.27, O 2.34, O 2.56", "guest's_Bader_charge_e": 2.71, "cell's_moment_μB": 0, "film's_strain_energy_eV": 6.16, "atoms_within_3.6_Å_of_the_guest_xyz": "O 0.21 -1.39 1.49; O 1.10 -1.26 -1.25; O 0.55 1.34 1.56; O -1.83 -1.14 -0.46; O -1.70 1.44 0.05; O 1.18 1.68 -0.97; O -0.88 0.41 -2.13; O 2.53 0.07 0.41; Nb -2.79 0.34 -1.52; Nb 2.28 2.19 0.68; Nb 0.26 -1.34 -3.12; Nb 0.51 1.91 -2.78; Nb 3.14 -1.29 -0.64"}, "highest_top": {"distance_from_the_lowest_site_Å": 6.4, "film's_bonds_changed_since_then": {"broken": {"Nb–O": 8}, "made": {"Nb–O": 10}}, "neighbours_Å": "O 2.03, O 2.04, O 2.07, O 2.17, O 2.30, O 2.31, O 2.78, O 2.80", "guest's_Bader_charge_e": 2.66, "cell's_moment_μB": 0, "film's_strain_energy_eV": 7.16, "atoms_within_3.6_Å_of_the_guest_xyz": "O 0.68 1.85 0.48; O -1.80 -0.72 -0.63; O 0.16 -1.85 0.91; O 0.47 -1.37 -1.62; O -0.34 0.46 2.23; O 1.02 0.97 -1.84; O -1.47 1.93 -1.34; O 2.01 -0.36 1.91; Nb -0.40 -2.81 -0.69; Nb 0.43 2.73 -1.34; Nb 1.55 1.50 2.33; Nb -3.16 0.32 -1.45; Nb 1.13 -0.32 -3.36"}, "hops": [{"top_eV": 2.17, "top_is": "the highest point of a pull or a band, as no saddle converged", "neighbours_at_the_top_Å": "O 2.10, O 2.11, O 2.20, O 2.23, O 2.25, O 2.34, O 2.38, O 2.63, O 3.00", "next_site_eV": 1.3, "neighbours_there_Å": "O 2.10, O 2.17, O 2.18, O 2.19, O 2.22, O 2.28, O 2.31, O 2.69", "guest_moves_Å": 0.6, "film's_largest_move_Å": 2.0, "lesser_sites_passed": 8}, {"top_eV": 2.58, "neighbours_at_the_top_Å": "O 2.00, O 2.00, O 2.07, O 2.09, O 2.34, O 2.42, O 2.95", "next_site_eV": 0.75, "neighbours_there_Å": "O 2.08, O 2.10, O 2.12, O 2.14, O 2.16, O 2.27, O 2.46", "guest_moves_Å": 3.2, "film's_largest_move_Å": 0.9, "lesser_sites_passed": 1}, {"top_eV": 2.35, "neighbours_at_the_top_Å": "O 1.98, O 1.99, O 2.14, O 2.18, O 2.26, O 2.42, O 2.90", "next_site_eV": 1.58, "neighbours_there_Å": "O 2.06, O 2.15, O 2.16, O 2.17, O 2.23, O 2.24, O 2.34", "guest_moves_Å": 2.5, "film's_largest_move_Å": 0.7}, {"top_eV": 2.48, "neighbours_at_the_top_Å": "O 2.06, O 2.08, O 2.10, O 2.16, O 2.33, O 2.49, O 2.58", "next_site_eV": 1.17, "neighbours_there_Å": "O 2.13, O 2.14, O 2.16, O 2.17, O 2.19, O 2.19, O 2.43", "guest_moves_Å": 3.0, "film's_largest_move_Å": 1.2, "lesser_sites_passed": 4}, {"top_eV": 2.75, "neighbours_at_the_top_Å": "O 2.03, O 2.04, O 2.07, O 2.17, O 2.30, O 2.31, O 2.78, O 2.80", "next_site_eV": 1.03, "neighbours_there_Å": "O 2.07, O 2.12, O 2.13, O 2.15, O 2.17, O 2.28, O 2.29, O 2.93", "guest_moves_Å": 4.0, "film's_largest_move_Å": 1.2, "lesser_sites_passed": 3}, {"top_eV": 2.28, "neighbours_at_the_top_Å": "O 2.09, O 2.10, O 2.10, O 2.11, O 2.14, O 2.16", "next_site_eV": 2.05, "neighbours_there_Å": "O 2.12, O 2.14, O 2.16, O 2.19, O 2.20, O 2.22, O 2.32", "guest_moves_Å": 2.9, "film's_largest_move_Å": 0.8, "lesser_sites_passed": 5}], "film's_bonds_changed_at_the_end": {"broken": {"Nb–O": 8}, "made": {"Nb–O": 12}}, "lasting_change_in_the_film_eV": -0.63}}, "cell 2": {"search": "9 paths that a learned potential proposed, 363 pulls and 10 bands met 337 sites and 66 converged saddles, in 25,127 force calls, of which the last 1,025 gained little or nothing.", "r²SCAN": {"first_site": {"film's_bonds_changed": {"broken": {"Nb–O": 20}, "made": {"Nb–O": 20}}, "neighbours_Å": "O 1.91, O 2.05, O 2.09, O 2.17, O 2.26, O 2.96", "guest's_Bader_charge_e": 2.69, "cell's_moment_μB": 0, "film's_strain_energy_eV": 5.06, "atoms_within_3.6_Å_of_the_guest_xyz": "O 1.14 -0.06 -1.53; O -1.49 1.00 -0.98; O -0.64 -1.96 -0.31; O 0.93 -0.18 1.95; O 0.10 2.02 0.99; O 1.72 -2.37 0.47; O -1.80 -0.88 -2.61; O -2.03 -0.67 2.50; O -3.15 -1.23 -0.02; Nb 0.82 1.78 2.83; Nb 1.90 -1.86 2.19; Nb -1.21 0.87 -3.12; O -3.10 1.35 1.02; Nb -2.21 -2.35 -1.47; O -0.12 2.53 -2.49"}, "highest_top": {"distance_from_the_lowest_site_Å": 3.0, "film's_bonds_changed_since_then": {"broken": {"Nb–O": 4}, "made": {"Nb–O": 2}}, "neighbours_Å": "O 1.93, O 1.94, O 2.15, O 2.20, O 2.48, O 2.59, O 2.59", "guest's_Bader_charge_e": 2.66, "cell's_moment_μB": 0, "film's_strain_energy_eV": 7.29, "atoms_within_3.6_Å_of_the_guest_xyz": "O -0.01 -1.13 -1.56; O -0.98 -0.83 1.46; O 1.00 1.67 0.92; O 2.14 -0.14 -0.48; O -1.63 1.05 -1.54; O 0.92 1.45 -1.93; O 1.19 -2.18 0.72; Nb 2.12 2.00 -0.61; Nb 1.99 -1.18 -2.11; Nb -0.58 0.30 -3.15; O -1.79 -2.80 -0.55; O -3.24 -0.92 0.49; O 1.00 0.21 3.31; Nb -0.89 -0.45 3.33"}, "hops": [{"top_eV": 2.29, "top_is": "the highest point of a pull or a band, as no saddle converged", "neighbours_at_the_top_Å": "O 1.94, O 2.01, O 2.11, O 2.21, O 2.30, O 2.63", "next_site_eV": 0.5, "neighbours_there_Å": "O 2.05, O 2.12, O 2.19, O 2.19, O 2.24, O 2.25, O 2.74", "guest_moves_Å": 0.5, "film's_largest_move_Å": 1.5, "lesser_sites_passed": 7}, {"top_eV": 2.27, "neighbours_at_the_top_Å": "O 1.99, O 2.02, O 2.12, O 2.15, O 2.31, O 2.78", "next_site_eV": 1.17, "neighbours_there_Å": "O 2.01, O 2.07, O 2.09, O 2.10, O 2.18, O 2.50", "guest_moves_Å": 1.2, "film's_largest_move_Å": 2.6, "lesser_sites_passed": 4}, {"top_eV": 3.21, "neighbours_at_the_top_Å": "O 1.93, O 1.94, O 2.15, O 2.20, O 2.48, O 2.59, O 2.59", "next_site_eV": 1.81, "neighbours_there_Å": "O 1.99, O 2.03, O 2.06, O 2.10, O 2.10, O 2.30", "guest_moves_Å": 2.4, "film's_largest_move_Å": 0.8}, {"top_eV": 3.13, "neighbours_at_the_top_Å": "O 1.95, O 2.07, O 2.10, O 2.21, O 2.22, O 2.26, O 2.87", "next_site_eV": 1.34, "neighbours_there_Å": "O 2.01, O 2.10, O 2.15, O 2.15, O 2.21, O 2.22, O 2.50", "guest_moves_Å": 4.0, "film's_largest_move_Å": 0.9, "lesser_sites_passed": 2}, {"top_eV": 2.44, "neighbours_at_the_top_Å": "O 1.98, O 2.05, O 2.06, O 2.19, O 2.20, O 2.70", "next_site_eV": -0.02, "neighbours_there_Å": "O 1.94, O 2.12, O 2.15, O 2.16, O 2.23, O 2.68, O 2.81", "guest_moves_Å": 1.3, "film's_largest_move_Å": 1.8, "lesser_sites_passed": 3}, {"top_eV": 2.43, "neighbours_at_the_top_Å": "O 1.94, O 2.03, O 2.03, O 2.09, O 2.54, O 2.71", "next_site_eV": 1.23, "neighbours_there_Å": "O 1.96, O 2.07, O 2.12, O 2.14, O 2.15, O 2.21", "guest_moves_Å": 3.5, "film's_largest_move_Å": 0.8, "lesser_sites_passed": 1}], "film's_bonds_changed_at_the_end": {"broken": {"Nb–O": 11}, "made": {"Nb–O": 10}}, "lasting_change_in_the_film_eV": -0.3}}}, "doubts": ["Some of these results are doubtful; see the notes after them."], "notes_on_the_results": {"doubts": ["The search in cell 2 was still finding lower chains or sites near its end."]}, "run_times": ["further relaxations at one charge, in r²SCAN at the searches' cutoff, in our DFT code, 2 runs (106 atoms): 83 to 105 s each on one H100.", "a stretch of the search for hops, in r²SCAN at the searches' cutoff, in our DFT code, 10 runs (106 atoms): 298 to 1,312 s each on one H100.", "searches for saddles and their ends with a learned potential, and not DFT, 8 runs (106 atoms): 301 to 721 s each on one shared H100.", "saddles from proposed paths, in r²SCAN at the searches' cutoff, in our DFT code, 4 runs (106 atoms): 90 to 232 s each on one H100.", "bands that could complete a lower chain, in r²SCAN at the searches' cutoff, in our DFT code, 4 runs (106 atoms): 25 to 64 s each on one H100.", "relaxations of the film with the guest taken out, in r²SCAN at the searches' cutoff, in our DFT code, 4 runs (105 atoms): 227 to 319 s each on 4 vCPUs (AMD EPYC 9755).", "single points in r²SCAN, with the search for lower states, in our DFT code, 10 runs (105 to 106 atoms): 126 to 681 s each on 8 vCPUs (AMD EPYC 9755).", "single points in r²SCAN, then r²SCAN+rVV10, then PBEsol, with the search for lower states, in our DFT code, 6 runs (106 atoms): 122 to 209 s each on 8 vCPUs (AMD EPYC 9755).", "single points in HSE06, then DD-PBE0, with the search for lower states, in our DFT code, 6 runs (106 atoms): 15 to 32 s each on one H100."]}